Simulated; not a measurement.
{"title": "First ligand exchange, on hydroxylated rutile SnO₂(110), with 4.7 terminal OH and 4.7 bridging OH per nm²: Sn(dmamp)₂ binds at O–H and loses dmamp as Hdmamp", "sort": "first ligand exchange", "process": "Steps of this sort occur in a precursor's half-cycle of atomic layer deposition. These molecules and this surface are one of many combinations that were calculated for comparison, and need not be a working process.", "equation": "O–H* + Sn(dmamp)₂ → O–Sn(dmamp)* + Hdmamp", "notation": "A star marks what is bound to the surface. dmamp is 1-dimethylamino-2-methyl-2-propoxo.", "surface": "hydroxylated rutile SnO₂(110), with 4.7 terminal OH and 4.7 bridging OH per nm²", "molecules": ["Sn(dmamp)₂, bis(1-dimethylamino-2-methyl-2-propoxo)tin", "Hdmamp, 1-dimethylamino-2-methyl-2-propanol"], "series": [{"series": "on several surfaces: Sn(dmamp)₂ binds at X–H and loses dmamp as Hdmamp", "what_changes": "the surface", "here": "hydroxylated rutile SnO₂(110), with 4.7 terminal OH and 4.7 bridging OH per nm²"}, {"series": "on hydroxylated rutile SnO₂(110), with 4.7 terminal OH and 4.7 bridging OH per nm²: SnL₂ binds at O–H and loses L as HL", "what_changes": "the ligand L", "here": "dmamp"}], "method": {"slab": "The slab was cut from the bulk crystal, with 4 trilayers, of which the lowest 2 are held. Water was split on it, at places that were sought with the learned potential PET-MAD and ranked in r²SCAN+rVV10. Its back has the same ending, which is held too. The cell has r²SCAN+rVV10's own lattice constants. Binding on this face changes with the number of layers. On the bare slab, split water is bound about 0.1 eV (6%) more weakly than with five or six. For this record DFT relaxed all but the 90 held atoms of the slab's 180 (Sn₄₈H₂₄O₁₀₈), in a periodic cell of 11.71 by 11.71 Å at 70° (1.29 nm²) that is 35 Å high.", "dft": "Plane-wave PAW DFT in our DFT code, with a cutoff of 540 eV (around which the plane waves fade out), the Γ point alone, Gaussian smearing of 0.01 eV and a dipole correction. Each gas is one molecule in a box, at the same cutoff. Structures were converged on r²SCAN+rVV10's own forces, to 0.03 eV/Å unless a doubt says otherwise, by our optimiser, in which a learned potential only chooses the next point. Each energy is then a single point with a search for lower electronic states, magnetic ones included. The values in HSE06-D3(BJ), rev-vdW-DF2 and RPBE are such single points on r²SCAN+rVV10's structures, and not those methods' own minima or saddles. RPBE has no dispersion term, so can put a state that dispersion binds, as it does a large adsorbed molecule, far too high.", "search": "Paths were searched with the potential PET-MAD (PET-MAD-S 1.6, learned from r²SCAN without spin), with D3(BJ) added. From 28 choices of reacting atoms it relaxed 311 poses with the bonds half made, tried to climb from 34 of them to saddles, and drove the bonds from 20 other starts, and found 20 paths, repeats included. The choices were of these sorts: at an OH bonded to one Sn, with that group's own hydrogen; at an OH bonded to two Sn, with that group's own hydrogen; at an OH bonded to two Sn, with the proton of a neighbour, an OH bonded to one Sn; at an OH bonded to one Sn, with the proton of a neighbour, an OH bonded to one Sn; at an OH bonded to one Sn, with the proton of a neighbour, an OH bonded to two Sn; at an OH bonded to two Sn, with the proton of a neighbour, an OH bonded to two Sn; at an OH bonded to two Sn, with that group's own hydrogen, from a start that also touches an OH bonded to one Sn; at an OH bonded to one Sn, with that group's own hydrogen, from a start that also touches an OH bonded to two Sn; and 3 more. A second learned potential made 177 further searches for saddles and relaxed 200 poses of the adsorbed gas. 6 of the lowest paths were then tried in DFT. The record gives one that runs downhill from the gas if there is one, and otherwise the lowest, preferring those without side reactions. Each saddle has a negative curvature in DFT, and was followed down on both sides. A lower path, or another reaction altogether, may exist. Any barrier between the gas and the path's start wasn't searched for in DFT.", "warnings": "The optimiser's points go through the program's interface for dynamics, which can warn of a trajectory's energy whenever the search jumps to an unrelated structure. A real change of electronic state at a given structure shows against its single point, and is then listed as a doubt."}, "known_errors": ["This sort of step missed our check against measurements. Against 4 measured apparent activation energies, of silanes with silica's OH and of water with Al–CH₃, with zero-point terms added, r²SCAN+rVV10 was off by 0.27 eV on average (31% of their mean size), and too low in 2. On the same structures the error was 0.26 eV (30%) in HSE06-D3(BJ), 0.28 eV (33%) in rev-vdW-DF2, 0.48 eV (56%) in RPBE. Of 5 differences over 0.3 eV between those cases, r²SCAN+rVV10 had the right sign in 3, and was off by 0.45 eV (55%) on average. One reference was measured in supercritical CO₂, and one is our slope through two measured rates. No barrier of a metal precursor, or on a nitride, was checked. As a rough test of energies, one molecule's ligand exchanges in r²SCAN+rVV10 released this share of a whole cycle's measured heat, which includes the film's condensation: 72% for Al₂O₃.", "In 97 random steps of this kind, searched with one potential, a second search with twice the tries found a path more than 0.1 eV lower, or one with no barrier, in 16, where barriers averaged 0.9 eV. Three slower ones hadn't ended, and neither search can find a mechanism that wasn't among its routes.", "On our structures, mostly of non-metals, VASP's single points repeated 133 of r²SCAN+rVV10's barriers to 0.008 eV on average (1% of their mean size), and 159 reaction energies to 0.012 eV (1%). A finer k-mesh moved such values by under 0.01 eV on average (under 1%), and by 0.17 eV at most.", "Energies are electronic ones, extrapolated to no smearing, with no zero-point, thermal or entropy terms and no spin–orbit coupling. They hold for this slab and coverage, and the slab's size wasn't varied for this case."], "doubts": ["Some of these results are doubtful; see the notes after them."], "reacting_bonds": {"site_and_mechanism": "at an OH bonded to one Sn, with that group's own hydrogen, from a start that also touches an OH bonded to one Sn", "bonds_to_form": ["H180–O182", "Sn181–O171"], "bonds_to_break": ["O171–H180"], "pairs_that_the_search_drew_together": ["Sn181–O169"], "bonds_free_to_break_or_stay": ["Sn181–O182", "Sn181–N187"]}, "outcome": "One saddle was found on the path.", "values": [{"quantity": "barrier", "definition": "The energy of the saddle less that of the path's start.", "eV": null}, {"quantity": "saddle's energy from the gas", "definition": "The energy of the saddle less that of the reactants apart. It's negative where the saddle lies below the gas's level.", "eV": null}, {"quantity": "reverse barrier", "definition": "The energy of the saddle less that of the path's end.", "eV": null}, {"quantity": "largest rise", "definition": "Each method's own largest rise from one state to a later one, between the reactants and the products, among the states that it calculated. In r²SCAN+rVV10 it's from the path's start to the saddle.", "eV": null}, {"quantity": "adsorption energy", "definition": "The energy of the path's start less that of the reactants apart. It's negative where the gas binds, before it reacts. Only places near the reacting sites were searched.", "eV": null}, {"quantity": "reaction energy", "definition": "The energy of the products apart less that of the reactants apart. It's negative where the step releases energy. The surface after was relaxed from this path's end, and may not be in its lowest form.", "eV": {"r²SCAN+rVV10": -0.81, "HSE06-D3(BJ)": -0.94, "rev-vdW-DF2": -0.71, "RPBE": -0.06}, "agreement": "The slab's 3 methods with dispersion agree on the sign, and span 0.23 eV, or 28% of r²SCAN+rVV10's value. RPBE, without dispersion, has the same sign as r²SCAN+rVV10."}, {"quantity": "reaction energy to the lowest product found", "definition": "The same equation's energy, to the lowest product of a separate search over sites and conformers, which a learned potential proposed and DFT relaxed. No path to that product was calculated. This case's series take this value. Its route or site, before it relaxed: at an OH bonded to two Sn, with that group's own hydrogen. In it O161 is bonded to Sn150, Sn147 and Sn181; Sn181 is bonded to O204, O174 and O161.", "eV": {"r²SCAN+rVV10": -1.0, "HSE06-D3(BJ)": -1.14, "rev-vdW-DF2": -0.84, "RPBE": -0.29}, "agreement": "The slab's 3 methods with dispersion agree on the sign, and span 0.30 eV, or 30% of r²SCAN+rVV10's value. RPBE, without dispersion, has the same sign as r²SCAN+rVV10."}, {"quantity": "reaction energy before anything leaves", "definition": "The energy of the path's end less that of the reactants apart.", "eV": null}, {"quantity": "desorption energy of what leaves", "definition": "The energy of the products apart less that of the path's end. It includes the surface's relaxation afterwards, and no barrier to it was searched for.", "eV": null}], "notes": ["No rate is given, since the barrier or the vibrations that were calculated don't support one.", "HSE06-D3(BJ)'s values are less sure, since the program warned of the path's start, the saddle and the path's end (gap may close)."], "states": {"about": "All of these are r²SCAN+rVV10's, unless a key names another method. An atom's number is its place in the cell, and a bonded neighbour is any atom within about 1.3 times the sum of the covalent radii, which at a saddle can be a mere contact. Energies count from the surface before the step, with any arriving gas far away. An imaginary wavenumber is from DFT's curvature along a direction that the optimiser's model gave, so its size is a lower limit. Stiff vibrations are the harmonic ones above 1300 cm⁻¹, of the atoms around the reacting bonds alone. A slab's gap and edges are those of the whole thin slab at its k-points, surface states and underside included, so they aren't the material's own. Where a molecule has no bound empty level, its LUMO is a state of its box. The dipole is the whole cell's, and is positive where its positive end is on top.", "in_order": [{"state": "the surface before the step", "is": "a minimum", "lengths_Å": {"O171–H180": 0.97}, "stiff_vibrations_per_cm": [3732, 3736], "bonded_neighbours_Å": {"O169": "H176 0.97, Sn139 2.02", "O171": "H180 0.97, Sn140 2.02", "H180": "O171 0.97"}, "bader_charges_e": {"O169": -1.24, "O171": -1.24, "H180": 0.59}, "gap_eV": {"r²SCAN+rVV10": 2.29, "HSE06-D3(BJ)": 3.39}, "band_edges_from_the_vacuum_eV": {"r²SCAN+rVV10": {"highest_filled": -7.49, "lowest_empty": -5.2}, "HSE06-D3(BJ)": {"highest_filled": -8.39, "lowest_empty": -5.0}}, "dipole_e_Å": -0.01}, {"state": "the arriving gas", "is": "a molecule of SnC₁₂H₂₈N₂O₂", "lengths_Å": {"Sn181–O182": 2.05, "Sn181–N187": 2.52}, "bonded_neighbours_Å": {"Sn181": "O182 2.05, O204 2.06, N187 2.52, N209 2.54", "O182": "C183 1.40, Sn181 2.05", "N187": "C189 1.47, C188 1.47, C186 1.47, Sn181 2.52"}, "bader_charges_e": {"Sn181": 1.26, "O182": -1.22, "N187": -1.07}, "homo_lumo_gap_eV": {"r²SCAN+rVV10": 4.41, "HSE06-D3(BJ)": 4.59}}, {"state": "the path's start", "is": "a minimum", "lengths_Å": {"H180–O182": 2.38, "Sn181–O171": 2.14, "O171–H180": 0.97, "Sn181–O169": 2.1, "Sn181–O182": 2.03, "Sn181–N187": 2.32}, "stiff_vibrations_per_cm": [3488, 3690], "bonded_neighbours_Å": {"O169": "H176 0.98, Sn181 2.10, Sn139 2.26", "O171": "H180 0.97, Sn181 2.14, Sn140 2.35", "H180": "O171 0.97", "Sn181": "O204 2.01, O182 2.03, O169 2.10, O171 2.14, N187 2.32, N209 2.43", "O182": "C183 1.43, Sn181 2.03", "N187": "C189 1.47, C188 1.47, C186 1.48, Sn181 2.32"}, "bader_charges_e": {"O169": -1.27, "O171": -1.24, "H180": 0.58, "Sn181": 2.38, "O182": -1.18, "N187": -1.1, "sum over the atoms from the gas": 1.4}, "gap_eV": {"r²SCAN+rVV10": 0.87, "HSE06-D3(BJ)": 0.97}, "dipole_e_Å": 1.96}, {"state": "the saddle", "is": "a saddle", "energy_eV": -0.69, "lengths_Å": {"H180–O182": 1.19, "Sn181–O171": 2.08, "O171–H180": 1.25, "Sn181–O169": 2.1, "Sn181–O182": 2.35, "Sn181–N187": 2.31}, "angles_deg": {"O171–H180–O182": 148, "Sn181–O182–H180": 69, "H180–O171–Sn181": 79, "O182–Sn181–O171": 64, "N187–Sn181–O171": 106}, "imaginary_wavenumber_per_cm": 879, "stiff_vibrations_per_cm": [1352, 1753, 3439], "bonded_neighbours_Å": {"O169": "H176 0.98, Sn181 2.10, Sn139 2.21", "O171": "H180 1.25, Sn181 2.08, Sn140 2.18", "H180": "O182 1.19, O171 1.25", "Sn181": "O204 2.02, O171 2.08, O169 2.10, O182 2.35, N187 2.31, N209 2.54", "O182": "H180 1.19, C183 1.44, Sn181 2.35", "N187": "C188 1.48, C189 1.48, C186 1.48, Sn181 2.31"}, "bader_charges_e": {"O169": -1.28, "O171": -1.26, "H180": 0.61, "Sn181": 2.19, "O182": -1.18, "N187": -1.1}, "gap_eV": {"r²SCAN+rVV10": 0.56, "HSE06-D3(BJ)": 0.64}, "dipole_e_Å": 2.02}, {"state": "the path's end", "is": "a minimum", "energy_eV": -0.85, "lengths_Å": {"H180–O182": 1.0, "Sn181–O171": 2.04, "O171–H180": 1.69, "Sn181–O169": 2.1, "Sn181–O182": 2.82, "Sn181–N187": 2.34}, "stiff_vibrations_per_cm": [1450, 3092, 3456], "bonded_neighbours_Å": {"O169": "H176 0.98, Sn181 2.10, Sn139 2.18", "O171": "Sn181 2.04, Sn140 2.13", "H180": "O182 1.00", "Sn181": "O171 2.04, O204 2.05, O169 2.10, N187 2.34, N209 2.61", "O182": "H180 1.00, C183 1.44", "N187": "C188 1.47, C189 1.48, C186 1.48, Sn181 2.34"}, "bader_charges_e": {"O169": -1.28, "O171": -1.25, "H180": 0.61, "Sn181": 2.05, "O182": -1.18, "N187": -1.09}, "gap_eV": {"r²SCAN+rVV10": 0.46, "HSE06-D3(BJ)": 0.38}, "dipole_e_Å": 1.84}, {"state": "the surface after the step", "is": "a minimum", "lengths_Å": {"Sn181–O171": 2.05, "Sn181–O169": 2.27}, "stiff_vibrations_per_cm": [3673], "bonded_neighbours_Å": {"O169": "H176 0.97, Sn139 2.03, Sn181 2.27", "O171": "Sn140 2.01, Sn181 2.05", "Sn181": "O171 2.05, O204 2.14, O169 2.27, N209 2.59"}, "bader_charges_e": {"O169": -1.27, "O171": -1.3, "Sn181": 1.4}, "gap_eV": {"r²SCAN+rVV10": 0.88, "HSE06-D3(BJ)": 1.41}, "band_edges_from_the_vacuum_eV": {"r²SCAN+rVV10": {"highest_filled": -5.04, "lowest_empty": -4.16}, "HSE06-D3(BJ)": {"highest_filled": -5.43, "lowest_empty": -4.02}}, "dipole_e_Å": 0.73}, {"state": "the leaving gas", "is": "a molecule of C₆H₁₅NO", "lengths_Å": {"H180–O182": 0.97}, "stiff_vibrations_per_cm": [1368, 3672], "bonded_neighbours_Å": {"H180": "O182 0.97", "O182": "H180 0.97, C183 1.43", "N187": "C188 1.45, C189 1.45, C186 1.47"}, "bader_charges_e": {"H180": 0.56, "O182": -1.13, "N187": -1.05}, "homo_lumo_gap_eV": {"r²SCAN+rVV10": 5.18, "HSE06-D3(BJ)": 5.59}}]}, "structures": {"about": "Positions in Å of the reacting groups and the atoms that hold them, with the vacuum along +z. The slab is periodic in its plane, so two bonded atoms may be printed a cell apart. The minima and saddles are r²SCAN+rVV10's.", "the path's start": "Sn139 7.14 0.95 18.47; Sn140 4.54 -0.87 18.49; O169 6.79 1.41 20.66; O171 4.45 -0.18 20.75; H176 7.58 1.92 20.96; H180 3.92 -0.82 21.25; Sn181 5.65 0.71 22.27; O182 4.90 -0.79 23.42; C183 5.58 -2.05 23.38; C184 4.80 -3.04 22.52; C185 5.62 -2.60 24.81; C186 7.00 -1.87 22.77; N187 7.51 -0.49 22.97; C188 7.77 -0.21 24.40; C189 8.74 -0.24 22.22; H190 4.74 -2.72 21.48; H191 5.29 -4.02 22.51; H192 3.80 -3.16 22.93; H193 6.14 -1.96 25.51; H194 6.10 -3.58 24.82; H195 4.59 -2.72 25.17; H196 7.71 -2.59 23.19; H197 6.96 -2.03 21.69; H198 8.26 0.76 24.47; H199 8.42 -1.00 24.80; H200 6.84 -0.18 24.95; H201 8.59 -0.45 21.17; H202 9.55 -0.88 22.59; H203 9.03 0.81 22.35; O204 6.52 2.17 23.34; C205 5.78 2.98 24.24; C206 5.83 4.43 23.76; C207 6.42 2.91 25.62; C208 4.36 2.38 24.37; N209 3.76 2.00 23.08; C210 3.29 3.22 22.36; C211 2.59 1.12 23.31; H212 6.85 4.80 23.90; H213 5.61 4.52 22.70; H214 5.15 5.07 24.32; H215 6.40 1.89 26.02; H216 5.89 3.56 26.33; H217 7.46 3.23 25.56; H218 4.45 1.46 24.95; H219 3.69 3.07 24.90; H220 2.53 2.94 21.63; H221 2.85 3.91 23.08; H222 4.09 3.71 21.83; H223 2.17 0.83 22.35; H224 1.82 1.68 23.87; H225 2.90 0.24 23.86", "the saddle": "Sn139 7.15 0.95 18.46; Sn140 4.52 -0.85 18.56; O169 6.88 1.39 20.61; O171 4.38 -0.27 20.65; H176 7.67 1.89 20.92; H180 4.09 -0.90 21.70; Sn181 5.49 0.78 22.06; O182 4.22 -1.01 22.88; C183 4.91 -2.24 23.15; C184 4.32 -3.35 22.29; C185 4.69 -2.60 24.62; C186 6.39 -2.07 22.74; N187 6.95 -0.73 23.02; C188 7.06 -0.48 24.47; C189 8.30 -0.61 22.42; H190 4.36 -3.10 21.23; H191 4.90 -4.28 22.41; H192 3.29 -3.56 22.58; H193 4.99 -1.82 25.31; H194 5.23 -3.52 24.87; H195 3.62 -2.79 24.77; H196 7.01 -2.84 23.22; H197 6.47 -2.23 21.66; H198 7.69 0.39 24.63; H199 7.49 -1.36 24.96; H200 6.08 -0.27 24.90; H201 8.26 -0.83 21.36; H202 8.98 -1.32 22.90; H203 8.66 0.40 22.58; O204 6.45 2.04 23.33; C205 5.77 3.04 24.06; C206 6.00 4.40 23.39; C207 6.37 3.08 25.47; C208 4.30 2.62 24.22; N209 3.62 2.26 22.97; C210 3.17 3.47 22.24; C211 2.44 1.43 23.24; H212 7.05 4.67 23.52; H213 5.81 4.36 22.32; H214 5.38 5.18 23.83; H215 6.23 2.12 25.98; H216 5.90 3.86 26.07; H217 7.44 3.29 25.40; H218 4.29 1.73 24.86; H219 3.73 3.41 24.73; H220 2.47 3.18 21.46; H221 2.67 4.14 22.95; H222 4.00 3.99 21.77; H223 1.98 1.13 22.30; H224 1.70 2.01 23.81; H225 2.72 0.54 23.80"}, "notes_on_the_results": {"doubts": ["Another proposed path, which might be lower, came to nothing in DFT. The path has a hump, at which no saddle was found.", "In the saddle the molecule comes within 2.9 Å of its periodic image, so the values are those of a crowded layer."]}, "run_times": ["search for the step's paths with the learned potential PET-MAD and D3(BJ) (225 atoms): 9,033 s on 16 vCPUs (Intel Xeon).", "first guesses at the step's saddles with the learned potential PET-MAD and D3(BJ) (225 atoms): 1,070 s on 16 vCPUs (AMD EPYC).", "searches for saddles and their ends with a learned potential, and not DFT, 3 runs (225 atoms): 45 to 378 s each on one shared H100.", "turning groups about their bonds, with no energies: 6 s on 4 vCPUs (AMD EPYC).", "relaxations with a learned potential, and not DFT, 2 runs (202 to 225 atoms): 33 to 53 s each on one shared H100.", "checks of the proposed structures with the learned potential PET-MAD and D3(BJ), 2 runs (225 atoms): 173 to 821 s each on 8 vCPUs (AMD EPYC, Intel Xeon).", "r²SCAN+rVV10 relaxation in our DFT code, with the learned potential PET-MAD choosing the steps, 10 runs (180 to 225 atoms): 66 to 450 s each on 16 vCPUs (AMD EPYC, Intel Xeon).", "r²SCAN+rVV10 single point in our DFT code, with a search for lower electronic states, 13 runs (180 to 225 atoms): 91 to 329 s each on 16 vCPUs (AMD EPYC, AMD EPYC 9755, Intel Xeon, Intel Xeon 6975P-C).", "r²SCAN+rVV10 relaxation of a molecule in our DFT code, with the learned potential PET-MAD choosing the steps (45 atoms): 54 s on 16 vCPUs (Intel Xeon).", "r²SCAN+rVV10 single point of a molecule in our DFT code, with a search for lower electronic states (45 atoms): 75 s on 16 vCPUs (Intel Xeon).", "r²SCAN+rVV10 search for saddles and their ends in our DFT code, with the learned potential PET-MAD choosing the steps (225 atoms): 18,737 s on 16 vCPUs (Intel Xeon).", "search for the lowest product with the learned potential PET-MAD and D3(BJ) (225 atoms): 1,120 s on 16 vCPUs (AMD EPYC).", "r²SCAN+rVV10 relaxation of a molecule in our DFT code, with the learned potential PET-MAD choosing the steps, 2 runs (23 atoms): 49 to 53 s each on 8 vCPUs (Intel Xeon).", "r²SCAN+rVV10 single point of a molecule in our DFT code, with a search for lower electronic states, 2 runs (23 atoms): 56 to 57 s each on 8 vCPUs (Intel Xeon).", "rev-vdW-DF2 single point in our DFT code, with a search for lower electronic states, 2 runs (180 to 202 atoms): 101 to 143 s each on 16 vCPUs (AMD EPYC, AMD EPYC 9755).", "RPBE single point in our DFT code, with a search for lower electronic states, 2 runs (180 to 202 atoms): 91 to 112 s each on 16 vCPUs (AMD EPYC, Intel Xeon 6975P-C).", "HSE06-D3(BJ) single point in our DFT code, with a search for lower electronic states (202 atoms): 415 s on 16 vCPUs (AMD EPYC).", "ωB97M-V single point in our DFT code, with a search for lower electronic states (202 atoms): 2,522 s on 16 vCPUs (Intel Xeon).", "rev-vdW-DF2 single point of a molecule in our DFT code, with a search for lower electronic states (45 atoms): 26 s on 16 vCPUs (AMD EPYC).", "RPBE single point of a molecule in our DFT code, with a search for lower electronic states (45 atoms): 70 s on 16 vCPUs (Intel Xeon).", "HSE06-D3(BJ) single point of a molecule in our DFT code, with a search for lower electronic states, 2 runs (23 to 45 atoms): 38 to 158 s each on 16 vCPUs (Intel Xeon, Intel Xeon 6975P-C).", "rev-vdW-DF2 single point of a molecule in our DFT code, with a search for lower electronic states (23 atoms): 38 s on 8 vCPUs (Intel Xeon).", "RPBE single point of a molecule in our DFT code, with a search for lower electronic states (23 atoms): 21 s on 8 vCPUs (Intel Xeon).", "HSE06-D3(BJ) single point in our DFT code, with a search for lower electronic states (180 atoms): 17 s on one H200.", "rev-vdW-DF2 single points on 4 structures in our DFT code, with a search for lower electronic states (225 atoms): 840 s on 16 vCPUs (Intel Xeon).", "RPBE single points on 4 structures in our DFT code, with a search for lower electronic states (225 atoms): 671 s on 16 vCPUs (Intel Xeon).", "HSE06-D3(BJ) single points on 4 structures in our DFT code, with a search for lower electronic states (225 atoms): 6,749 s on 16 vCPUs (Intel Xeon).", "r²SCAN+rVV10 force constants by finite differences in our DFT code, 6 runs (45 to 225 atoms): 757 to 3,977 s each on 16 vCPUs (Intel Xeon, Intel Xeon 6975P-C).", "r²SCAN+rVV10 force constants by finite differences in our DFT code (23 atoms): 305 s on 8 vCPUs (Intel Xeon)."]}